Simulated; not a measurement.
{"material": "amorphous Zr₆₇Y₂₆Si₇ oxynitride with 36% N", "family": "amorphous high-κ oxides", "design": {"base": "Zr", "second": "Y", "second_percent": 26, "third": "Si", "third_percent": 7, "fourth": null, "fourth_percent": 0, "nitrogen": 36}, "nominal_atomic_percent": {"N": 22.07, "O": 39.24, "Si": 2.71, "Y": 10.06, "Zr": 25.92}, "method": "One cell of this glass, which learned potentials quenched from the melt and DFT then relaxed. One cell's values scatter about the glass's. Springs kept the hot anions from pairing. So fast a quench leaves more disorder than a real glass has, and the composition may really crystallise or unmix. VASP then calculated the cells in r²SCAN+rVV10 at one k-point, without spin. A cell counts as relaxed if no force is over 0.15 eV/Å. A learned potential proposes how the ions follow a strain or a field, and directions in which it slides are pinned. That can leave one cell's modulus a fifth too high. The moduli are Voigt's averages, an upper bound. Neighbours are counted within 1.32 times the cation's usual distance to its three nearest anions, and their means are over the cations. The mean bond length averages each kind of bond's median. The formation energy is from the elements' crystals and molecules, whose runs had their own cutoff and k-meshes, with no correction. The electrons' responses are plain r²SCAN's. The spectrum is of independent electrons on a finer mesh, with the empty bands raised by HSE06's shift. Tauc's line is fitted where α is 30,000 to 200,000 per cm, and no gap is given where it ends well below the cells' lowest transitions. The index is at 633 nm, from ε∞ in a finite field, with that spectrum's dispersion.", "check_against_measurements": {"summary": "Against measurements on dense films and bulk glasses of oxides and oxynitrides, this method's mean error, and its root-mean-square error in a change, were: density 1% low and 5% (45 cases); Young's modulus 18% low and 21% (29 cases); index 1% high and 3% (34 cases); dielectric constant κ 3% low and 37% (76 cases); Tauc gap 13% low and 23% (31 cases, and 1 with no value). Over amorphous materials of all sorts, they were 1% high and 2% for 50 bond lengths, and 1% high and 13% for 53 coordination numbers. No formation energy or thermal conductivity was compared.", "properties": {"density": {"bar": "met", "least_change_taken_as_resolved": "12%"}, "Young's modulus": {"bar": "missed, with an error in a change of 21% (23% among films), against a bar of 11% and 64% for predicting no change", "least_change_taken_as_resolved": "26%"}, "refractive index": {"bar": "missed, with an error in a change of 4.1% among films, against a bar of 3.5% and 19% for predicting no change", "least_change_taken_as_resolved": "7%"}, "dielectric constant κ": {"bar": "missed, with an error in a change of 37% (45% among films), against a bar of 15% and 90% for predicting no change", "least_change_taken_as_resolved": "57%"}, "Tauc gap": {"bar": "missed, with an error in a change of 23%, against a bar of 9% and 39% for predicting no change", "least_change_taken_as_resolved": "26%"}, "mean bond length": {"bar": "missed, with an error in a change of 2.7% among films, against a bar of 2% and 22% for predicting no change", "least_change_taken_as_resolved": "4%"}, "mean coordination number": {"bar": "missed, with an error in a change of 13% (15% among films), against a bar of 10% and 69% for predicting no change", "least_change_taken_as_resolved": "17%"}}}, "known_limit": "In the comparison with measurements, five of nine films with much La or Zr had a calculated κ of 1.6 to 1.8 times the measured one, though two of LaLuO₃ had a third too little. So a rise in κ that comes from adding either may not be real.", "atoms_in_the_cell": {"N": 22, "O": 38, "Si": 3, "Y": 10, "Zr": 25}, "density_g_per_cm3": 5.406, "youngs_modulus_gpa": 146.297, "mean_coordination": 5.921, "mean_bond_length_angstrom": 2.172, "formation_energy_ev_per_atom": -2.913, "static_dielectric_constant": 25.982, "refractive_index": 2.387, "tauc_gap_ev": 3.411, "bulk_modulus_gpa": 122.587, "shear_modulus_gpa": 56.221, "electronic_dielectric_constant": 5.373, "hse06_gap_between_levels_at_gamma_ev": 3.747, "failures": [], "structure_from_the_learned_potential": {"cubic_cell_side_angstrom": 10.865, "positions_angstrom": {"N": [[1.306, 8.484, 8.511], [2.631, 9.659, 6.257], [7.537, 10.379, 10.44], [6.724, 5.968, 0.238], [5.777, 9.347, 5.037], [8.103, 0.632, 7.121], [8.081, 4.949, 4.658], [4.591, 0.351, 0.907], [9.688, 4.165, 10.216], [6.188, 5.584, 8.23], [6.12, 3.329, 6.207], [8.548, 3.343, 7.592], [3.921, 7.495, 7.561], [0.45, 9.374, 3.893], [10.46, 7.667, 5.941], [5.154, 8.355, 10.467], [8.702, 9.697, 4.615], [5.607, 1.398, 3.895], [1.818, 5.578, 7.442], [7.494, 3.212, 1.774], [0.34, 3.678, 5.27], [2.137, 6.789, 4.605]], "O": [[9.893, 1.573, 1.535], [9.106, 8.515, 8.346], [3.523, 4.166, 5.609], [7.747, 0.004, 2.251], [3.832, 6.038, 10.663], [6.364, 8.196, 2.443], [10.715, 10.411, 9.502], [2.07, 8.913, 0.342], [1.241, 6.58, 10.183], [1.897, 1.627, 1.579], [0.723, 3.109, 8.35], [10.452, 4.541, 2.464], [3.007, 9.905, 2.903], [5.238, 6.228, 5.237], [0.05, 1.147, 4.146], [7.836, 7.135, 6.643], [5.425, 0.67, 6.573], [10.204, 9.628, 1.331], [5.203, 1.391, 9.078], [4.02, 4.122, 8.559], [9.282, 7.39, 0.005], [9.086, 1.673, 9.718], [2.742, 1.705, 4.333], [4.371, 3.245, 0.127], [3.625, 6.796, 2.337], [7.076, 3.109, 9.727], [5.189, 4.157, 3.285], [0.929, 6.878, 1.819], [1.589, 3.984, 10.649], [2.619, 4.252, 2.582], [9.242, 7.433, 3.512], [0.563, 0.495, 6.636], [8.35, 1.712, 4.442], [3.63, 9.924, 8.87], [9.686, 5.988, 7.952], [6.282, 9.393, 8.176], [2.07, 0.934, 9.884], [3.051, 1.952, 7.25]], "Si": [[9.376, 7.386, 7.189], [8.689, 3.256, 9.258], [9.954, 8.557, 4.556]], "Y": [[0.3, 2.151, 10.594], [7.033, 7.529, 4.539], [7.024, 7.485, 9.067], [4.17, 2.535, 2.163], [8.18, 8.83, 1.233], [10.292, 5.549, 4.382], [5.263, 10.219, 2.935], [8.798, 5.11, 1.124], [0.847, 2.903, 3.14], [9.841, 2.004, 6.092]], "Zr": [[4.413, 5.558, 7.11], [4.472, 2.15, 5.497], [5.484, 10.34, 9.972], [7.068, 3.273, 3.797], [5.277, 7.068, 1.079], [1.926, 8.053, 3.033], [2.167, 5.506, 0.959], [0.423, 5.097, 9.023], [6.675, 2.03, 7.716], [3.47, 2.344, 9.288], [7.983, 1.515, 0.852], [2.662, 10.769, 0.95], [1.669, 10.465, 8.146], [3.166, 7.85, 9.477], [1.773, 3.661, 6.65], [7.18, 0.136, 5.249], [1.669, 0.003, 4.904], [1.804, 7.538, 6.582], [8.767, 10.508, 8.808], [4.697, 9.41, 6.786], [9.757, 10.856, 3.021], [5.602, 4.605, 10.019], [3.754, 5.491, 4.004], [7.552, 4.878, 6.649], [0.141, 8.463, 10.482]]}}, "structure_relaxed_by_dft": {"cubic_cell_side_angstrom": 10.86, "positions_angstrom": {"N": [[1.307, 8.471, 8.508], [2.631, 9.651, 6.249], [7.537, 10.386, 10.437], [6.732, 5.988, 0.238], [5.777, 9.342, 5.044], [8.094, 0.635, 7.121], [8.073, 4.969, 4.64], [4.586, 0.333, 0.931], [9.694, 4.161, 10.232], [6.219, 5.577, 8.23], [6.114, 3.36, 6.227], [8.533, 3.33, 7.6], [3.896, 7.471, 7.546], [0.439, 9.359, 3.878], [10.445, 7.668, 5.937], [5.15, 8.349, 10.463], [8.693, 9.71, 4.586], [5.622, 1.387, 3.902], [1.772, 5.561, 7.424], [7.489, 3.233, 1.779], [0.32, 3.674, 5.251], [2.11, 6.769, 4.59]], "O": [[9.896, 1.594, 1.537], [9.129, 8.5, 8.375], [3.522, 4.175, 5.628], [7.731, 0.022, 2.243], [3.832, 6.032, 10.672], [6.358, 8.184, 2.452], [10.73, 10.421, 9.5], [2.076, 8.876, 0.368], [1.232, 6.562, 10.169], [1.907, 1.635, 1.57], [0.661, 3.096, 8.299], [10.468, 4.55, 2.454], [2.978, 9.931, 2.939], [5.236, 6.234, 5.218], [0.067, 1.13, 4.137], [7.817, 7.164, 6.644], [5.425, 0.688, 6.575], [10.202, 9.638, 1.312], [5.197, 1.391, 9.099], [4.055, 4.136, 8.56], [9.26, 7.399, 0.014], [9.098, 1.669, 9.703], [2.747, 1.737, 4.334], [4.381, 3.252, 0.146], [3.607, 6.793, 2.342], [7.086, 3.09, 9.752], [5.164, 4.107, 3.337], [0.905, 6.858, 1.816], [1.619, 3.958, 10.576], [2.607, 4.247, 2.573], [9.222, 7.432, 3.504], [0.591, 0.507, 6.62], [8.361, 1.73, 4.452], [3.634, 9.898, 8.862], [9.635, 5.957, 7.92], [6.289, 9.386, 8.177], [2.088, 0.925, 9.876], [3.057, 1.958, 7.266]], "Si": [[9.365, 7.391, 7.188], [8.694, 3.257, 9.266], [9.937, 8.561, 4.549]], "Y": [[0.308, 2.13, 10.571], [7.028, 7.512, 4.539], [7.033, 7.475, 9.085], [4.164, 2.511, 2.17], [8.171, 8.824, 1.261], [10.32, 5.56, 4.374], [5.264, 10.202, 2.948], [8.811, 5.137, 1.137], [0.839, 2.893, 3.128], [9.848, 1.989, 6.105]], "Zr": [[4.462, 5.544, 7.09], [4.474, 2.16, 5.504], [5.479, 10.335, 9.97], [7.074, 3.28, 3.79], [5.261, 7.066, 1.085], [1.91, 8.051, 3.009], [2.146, 5.485, 0.941], [0.41, 5.082, 8.995], [6.665, 2.05, 7.733], [3.466, 2.373, 9.299], [7.97, 1.538, 0.838], [2.652, 10.76, 0.944], [1.68, 10.466, 8.135], [3.156, 7.833, 9.477], [1.757, 3.641, 6.632], [7.182, 0.147, 5.245], [1.69, 10.854, 4.866], [1.794, 7.534, 6.568], [8.77, 10.505, 8.801], [4.702, 9.397, 6.793], [9.753, 0.007, 2.996], [5.617, 4.598, 10.035], [3.737, 5.479, 3.992], [7.595, 4.894, 6.651], [0.134, 8.459, 10.471]]}}, "run_times": ["melt and quench on the learned potential PET-MAD-S 1.6 (with VASP's single points, to correct its pressure), 6 runs (98 to 101 atoms): 3,430 to 10,689 s each on 4 vCPUs (AMD EPYC, Intel Xeon).", "r²SCAN+rVV10 relaxation in VASP, 6 runs (98 to 101 atoms): 411 to 805 s each on 16 vCPUs (AMD EPYC, Intel Xeon).", "r²SCAN response to a field in VASP, 4 runs (98 to 101 atoms): 1,677 to 2,400 s each on 16 vCPUs (AMD EPYC, Intel Xeon).", "r²SCAN+rVV10 force constants in VASP, 4 runs (98 to 101 atoms): 507 to 832 s each on 16 vCPUs (AMD EPYC, Intel Xeon).", "r²SCAN+rVV10 elastic constants in VASP, 6 runs (98 to 101 atoms): 673 to 1,143 s each on 16 vCPUs (AMD EPYC, Intel Xeon).", "HSE06 levels in VASP, 4 runs (98 to 101 atoms): 284 to 356 s each on 16 vCPUs (AMD EPYC).", "r²SCAN optical spectrum in VASP, 4 runs (98 to 101 atoms): 607 to 1,827 s each on 16 vCPUs (AMD EPYC, Intel Xeon)."]}